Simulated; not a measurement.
{"formula": "Rb2GeO3", "space_group": "P2_1/c", "property": "spin–orbit splittings at the band edges", "method": {"name": "r²SCAN with spin–orbit coupling", "program": "dft", "known_error": "In our tests on 11 semiconductors with no atom heavier than tellurium, r²SCAN's split-off energies were typically 5% under the measured ones (in Carrier and Wei, arXiv:cond-mat/0403409), while its gaps are usually too narrow, and its spin splittings have had only one test against measurement (Sakano et al., arXiv:1205.3005)."}, "notes": ["The bands, and so the gap, were made self-consistent with spin–orbit coupling, with no atom moved.", "The crystal has an inversion, which with time reversal keeps every level twofold, so no band's spins are split.", "Coordinates of k are in the reciprocal axes of the conventional cell.", "The remaining notes are on the crystal's structure and ground state.", "The gap in r²SCAN is typically 20 to 30% too narrow, by our tests."], "values": {"r²SCAN_gap_without_the_coupling_eV": 3.77, "r²SCAN_gap_with_the_coupling_eV": 3.77, "valence_top_at": "near k = (0.08, 0.33, −0.5)", "conduction_bottom_at": "Γ", "valence_spin_splitting_meV": 0, "valence_spin_splitting_coefficient_α_eV_Å": 0, "conduction_spin_splitting_meV": 0, "conduction_spin_splitting_coefficient_α_eV_Å": 0}, "structure": {"cell": {"a": 6.669, "b": 13.523, "c": 16.736, "beta": 107.34}, "sites": [["Rb", "4e", 0.0206, 0.1166, 0.4178], ["Rb", "4e", 0.1103, 0.1164, 0.8592], ["Rb", "4e", 0.1119, 0.6991, 0.3014], ["Rb", "4e", 0.2719, 0.5866, 0.5282], ["Rb", "4e", 0.3456, 0.5052, 0.7787], ["Rb", "4e", 0.4238, 0.6435, 0.9968], ["Ge", "4e", 0.1686, 0.1171, 0.6342], ["Ge", "4e", 0.2693, 0.1522, 0.0997], ["Ge", "4e", 0.4677, 0.2468, 0.2853], ["O", "4e", 0.0687, 0.582, 0.8533], ["O", "4e", 0.0987, 0.0615, 0.1133], ["O", "4e", 0.116, 0.235, 0.5801], ["O", "4e", 0.2747, 0.7289, 0.6588], ["O", "4e", 0.2875, 0.0395, 0.5798], ["O", "4e", 0.3032, 0.1943, 0.3361], ["O", "4e", 0.3451, 0.1395, 0.7379], ["O", "4e", 0.3904, 0.1329, 0.0237], ["O", "4e", 0.4748, 0.1714, 0.197]], "relaxed_in": "r²SCAN", "starting_structure": "a measured one from the Crystallography Open Database"}, "ground_state": {"method": "r²SCAN", "program": "dft", "energy_above_hull_meV_per_atom": 0, "magnetic_order": "none"}, "notes_on_the_results": {"notes": ["Without the coupling, neither edge is a threefold level that lies clear of the other bands, so no split-off energy is given."]}, "run_times": {"this_property": ["r²SCAN+SOC single point with band energies (72 atoms, 8 k-points, with a search for the band edges over many further k-points): 3.1 min on 16 vCPUs (Intel Xeon)."]}}